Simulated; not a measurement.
{"formula": "ZnCl2", "space_group": "P4_2/nmc", "property": "electronic permittivity and Born charges", "method": {"name": "HSE06 perturbation theory, with the ions held, on the structure from r²SCAN+rVV10", "program": "dft", "known_error": "In our tests of HSE06 on 19 crystals without moments, the electronic permittivity was typically 2% from the measured one, and at worst 35% too low."}, "notes": ["The indices and the reflectance, at normal incidence, hold well below the gap and above the vibrations, and the polarisability is by Clausius and Mossotti's relation. A single permittivity is a mean over directions, and the single index and the reflectance follow from the mean electronic permittivity. The principal indices are listed lowest first, and the birefringence is their spread.", "Tensors have x along a and y in the plane of a and b, and a Born tensor is that of the atom at its site's listed position, with a row for each direction of the field.", "The structure's stability wasn't tested in HSE06.", "The remaining notes are on the crystal's structure and ground state.", "The gap of a halide in r²SCAN+rVV10 is typically 25 to 35% too narrow, by our tests."], "caution": "Some of these results are doubtful; see the notes after them.", "values": {"electronic_permittivity": 2.95, "refractive_index": 1.72, "principal_refractive_indices": [1.678, 1.736, 1.736], "birefringence": 0.058, "reflectance_below_the_gap": 0.07, "electronic_polarisability_Å3_per_formula_unit": 6.65, "electronic_permittivity_tensor": [[3.01, 0, 0], [0, 3.01, 0], [0, 0, 2.82]], "born_charges_e": [{"site": "Zn", "mean": 1.98, "tensor": [[2.17, 0, 0], [0, 2.17, 0], [0, 0, 1.59]]}, {"site": "Cl", "mean": -0.99, "tensor": [[-0.56, 0, 0], [0, -1.61, 0], [0, 0, -0.8]]}]}, "measured": ["Measured on ZnCl2 (α, I-42d): refractive index 1.687 (at 589 nm, lower of two principal indices).", "Measured on ZnCl2 (α, I-42d): refractive index 1.713 (at 589 nm, higher of two principal indices)."], "structure": {"origin_choice": 2, "cell": {"a": 3.661, "c": 10.553}, "sites": [["Zn", "2a", 0.75, 0.25, 0.75], ["Cl", "4d", 0.25, 0.25, 0.1222]], "relaxed_in": "r²SCAN+rVV10", "starting_structure": "a calculated one from the Materials Project"}, "ground_state": {"method": "r²SCAN+rVV10", "program": "dft", "energy_above_hull_meV_per_atom": 0, "magnetic_order": "none"}, "notes_on_the_results": {"notes": ["Those differ slightly, which adds to the error of any difference between the runs, and can by itself fail a check.", "The field's k-mesh was a little too coarse. So HSE06's response is corrected by two thirds of the change that r²SCAN shows from that mesh to a converged one, since HSE06's electronic permittivity changed by about that share in our tests. Uncorrected, the mean electronic permittivity is 2.91."]}, "run_times": {"this_property": ["HSE06 single point (6 atoms, 16 k-points): 4 s on 16 vCPUs (Intel Xeon).", "HSE06 DFPT permittivity and Born charges with their ground state (6 atoms, 16 k-points): 68 s on 16 vCPUs (Intel Xeon).", "r²SCAN DFPT permittivity and Born charges with their ground state (6 atoms, 16 k-points): 19 s on 4 vCPUs (Intel Xeon).", "r²SCAN DFPT permittivity and Born charges with their ground state (6 atoms, 100 k-points, further k-points of its own for the field's response): 30 s on 4 vCPUs (Intel Xeon).", "Together these used 22 vCPU-minutes."]}}